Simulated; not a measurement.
{"formula": "ZrAuIn", "space_group": "F-43m", "property": "self-trapping of a carrier as a small polaron", "of": {"carrier": "hole"}, "method": {"name": "r²SCAN supercell at one k-point, searched from several distortions in PBEsol, with the carrier's self-interaction avoided by taking its energy from an orbital of the distorted, neutral cell and its forces from a run with a twentieth of it, and corrected for the cell's size", "program": "VASP 6.6.1, with our DFT code for the permittivities, and pydefect 0.10.1 for the correction", "known_error": "In 34 cases in oxides and halides, of which only three were free holes, it agreed with measurement on whether a carrier traps itself."}, "notes": ["The values leave out spin–orbit coupling.", "The remaining notes are on the crystal's structure and ground state.", "In an intermetallic compound, boride, carbide or silicide of a transition metal, the gap in r²SCAN can be too wide as well as too narrow.", "With spin–orbit coupling a gap in r²SCAN is usually too narrow, so it needn't be nearer the real one than the gap without."], "caution": "Some of these results are doubtful; see the notes after them.", "structure": {"cell": {"a": 6.467}, "sites": [["Zr", "4a", 0, 0, 0], ["Au", "4c", 0.25, 0.25, 0.25], ["In", "4b", 0.5, 0.5, 0.5]], "relaxed_in": "r²SCAN", "starting_structure": "a calculated one from the Materials Project"}, "values": {"trapping_energy_eV": null}, "ground_state": {"method": "r²SCAN", "program": "our DFT code", "energy_above_hull_meV_per_atom": 0, "magnetic_order": "none"}, "notes_on_the_results": {"notes": ["The supercell has 48 atoms, and its images lie 11.2 Å apart. In that cell, at one mean-value k-point, away from Γ, VASP relaxed four starting distortions with PBEsol. In r²SCAN, at that k-point, the undistorted cell's highest filled orbital is 65% on Zr, 22% on Au and 13% on In, counting only what lies within spheres about the atoms. The hole's level is the energy of the highest filled orbital of the distorted, neutral cell.", "Self-trapping energy: not settled, since from one starting structure its level reached the other band edge, which a semilocal gap puts too near, and the method can't follow it there.", "No starting structure that finished left the hole localised."]}, "run_times": {"this_property": ["Our DFT code, r²SCAN single point (3 atoms, 5×5×5 k-mesh): 4 s on 4 vCPUs (AMD EPYC).", "Our DFT code, r²SCAN DFPT Γ-point phonons, permittivity and Born charges with their ground state (3 atoms, 8×8×8 k-mesh, further k-points of its own for the field's response): 15 s on 4 vCPUs (Intel Xeon 6975P-C)."]}}